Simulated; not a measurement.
{"formula": "Ba2Pt4InAs3", "space_group": "P-4m2", "property": "Bader charges", "method": {"name": "r²SCAN, with Bader's analysis of the density", "program": "our DFT code", "known_error": "In our tests on over 100 crystals, our DFT code's and VASP's mean charges of an element differed by 0.01 e in the median, and by about 0.3 e at most, in perchlorates, where our DFT code's match a calculation with all the electrons."}, "notes": ["Sites are numbered by element in the order of the structure's list, and are given only where an element's atoms differ by 0.05 e or more.", "A Bader charge is not an oxidation state: in a salt it's usually smaller, and in an alloy it also counts how the atoms share the space.", "Our own script averages the atoms' charges, and gives any maximum of the density on a bond between two like atoms of a non-metal or metalloid to those atoms.", "Electrons between the atoms, as in an electride, count as an atom's unless the density has a maximum there.", "The values leave out spin–orbit coupling."], "values": {"mean_charges_e": {"Ba": 1.31, "Pt": -0.75, "In": 0.64, "As": -0.09}, "charges_of_unlike_sites_e": {"Pt1": -0.54, "Pt2": -0.56, "Pt3": -0.95, "As1": -0.18, "As2": -0.04}, "mean_basin_volumes_Å3": {"Ba": 23.9, "Pt": 23.5, "In": 18.3, "As": 19.2}}, "structure": {"cell": {"a": 4.582, "c": 10.368}, "sites": [["Ba", "2g", 0, 0.5, 0.2437], ["Pt", "1a", 0, 0, 0], ["Pt", "1b", 0.5, 0.5, 0], ["Pt", "2g", 0, 0.5, 0.634], ["In", "1c", 0.5, 0.5, 0.5], ["As", "1d", 0, 0, 0.5], ["As", "2g", 0, 0.5, 0.8817]], "relaxed_in": "r²SCAN", "starting_structure": "a calculated one from the Alexandria database"}, "ground_state": {"method": "r²SCAN", "program": "our DFT code", "energy_above_hull_meV_per_atom": 136, "magnetic_order": "none"}, "run_times": {"this_property": ["Our DFT code, r²SCAN single point with Bader charges (10 atoms, 384 k-points): 43 s on 4 vCPUs (Intel Xeon)."]}}